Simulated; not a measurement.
{"formula": "Na4TiO4", "space_group": "P-1", "property": "Seebeck coefficient against doping and temperature", "of": {"carriers": "holes"}, "method": {"name": "Boltzmann equation at a constant relaxation time, on r²SCAN's bands with spin–orbit coupling", "program": "The DFT code and BoltzTraP2 26.3.1", "known_error": "In our only tests with gaps over 1 eV in r²SCAN, on three oxides and TiCoSb, whose gaps reach 2.2 eV, it fell short of all 14 measured coefficients, typically by a third. Our checks add no k-points between the lines that a note describes, so a value can occasionally be off by several times what they show, above all where many bands cross near an edge, as in a supercell."}, "notes": ["Each mass is that of one parabolic band with as many holes and the same conductivity or Seebeck coefficient.", "The values without an axis are for grains of all orientations side by side. In so low a symmetry the axes are the conductivity's principal ones, which are found anew at each doping and temperature.", "While one sign of carrier conducts, the coefficient depends on how the relaxation time changes with energy, and not on its length. The second set of values has scattering in proportion to the density of states, which in doped crystals missed measurements by more, nearly always falling short, and sometimes had the wrong sign.", "Doping only moves the Fermi level in the static crystal's bands, which is crude at 10²¹ per cm³. Phonon drag and polarons are left out, and whether the crystal can be so doped or so heated isn't calculated.", "The remaining notes are on the crystal's structure and ground state.", "In a wide-gap oxide of Ti, V, Nb, Ta, Mo or W, the gap in r²SCAN is typically 0 to 15% below the measured edge of absorption, by our tests."], "caution": "Some of these results are doubtful; see the notes after them.", "structure": {"cell": {"a": 5.728, "b": 5.74, "c": 8.65, "alpha": 81.75, "beta": 71.49, "gamma": 68.33}, "sites": [["Na", "2i", 0.0207, 0.266, 0.4351], ["Na", "2i", 0.1098, 0.7266, 0.1845], ["Na", "2i", 0.2583, 0.2424, 0.0114], ["Na", "2i", 0.4444, 0.2428, 0.6013], ["Ti", "2i", 0.342, 0.72, 0.7579], ["O", "2i", 0.1358, 0.5259, 0.8046], ["O", "2i", 0.2055, 0.9759, 0.6232], ["O", "2i", 0.3336, 0.4719, 0.3643], ["O", "2i", 0.3501, 0.842, 0.9374]], "relaxed_in": "r²SCAN", "starting_structure": "a calculated one from the Materials Project"}, "values": {"net_doping_per_cm3": [1e+18, 1e+19, 1e+20, 1e+21], "seebeck_coefficient_microvolt_per_K": {"300 K": [819, 620, 422, 225], "600 K": [890, 692, 493, 296], "900 K": [924, 726, 527, 329]}, "seebeck_coefficient_with_scattering_by_density_of_states_microvolt_per_K": {"300 K": [814, 615, 418, 226], "600 K": [881, 682, 484, 287], "900 K": [924, 726, 528, 330]}, "seebeck_coefficient_by_axis_microvolt_per_K": {"best conducting": {"300 K": [836, 637, 439, 241], "600 K": [907, 709, 510, 313], "900 K": [935, 737, 538, 340]}, "second": {"300 K": [809, 611, 412, 215], "600 K": [874, 676, 477, 280], "900 K": [913, 715, 516, 318]}, "third": {"300 K": [804, 605, 407, 210], "600 K": [876, 677, 479, 282], "900 K": [null, null, null, null]}}, "conductivity_over_relaxation_time_1e18_per_ohm_m_s": {"300 K": [0.0012, 0.012, 0.12, 1.1], "600 K": [0.00087, 0.0087, 0.087, 0.84], "900 K": [0.00072, 0.0072, 0.072, 0.71]}, "conductivity_over_relaxation_time_by_axis_1e18_per_ohm_m_s": {"best conducting": {"300 K": [0.0015, 0.015, 0.15, 1.5], "600 K": [0.0012, 0.012, 0.12, 1.2], "900 K": [0.0011, 0.011, 0.11, 1.1]}, "second": {"300 K": [0.0012, 0.012, 0.11, 1.0], "600 K": [0.00073, 0.0073, 0.073, 0.7], "900 K": [0.00057, 0.0057, 0.057, 0.55]}, "third": {"300 K": [0.001, 0.01, 0.1, 0.92], "600 K": [0.00064, 0.0064, 0.064, 0.61], "900 K": [null, null, null, null]}}, "fermi_level_below_the_valence_band_top_eV": {"300 K": [-0.2, -0.14, -0.08, -0.02], "600 K": [-0.44, -0.33, -0.21, -0.08], "900 K": [-0.7, -0.52, -0.35, -0.16]}, "conductivity_mass_in_electron_masses": {"300 K": [23, 23, 23, 25], "600 K": [32, 32, 32, 33], "900 K": [39, 39, 39, 40]}, "seebeck_mass_in_electron_masses": {"300 K": [12, 12, 12, 12], "600 K": [11, 11, 11, 11], "900 K": [9.3, 9.3, 9.3, 9.2]}, "highest_power_factor_over_relaxation_time_1e10_W_per_m_K2_s": {"300 K": 5.8, "600 K": 7.4, "900 K": 7.7}, "doping_at_that_power_factor_per_cm3": {"300 K": 1e+21, "600 K": 1e+21, "900 K": 1e+21}, "seebeck_coefficient_at_that_power_factor_microvolt_per_K": {"300 K": 225, "600 K": 296, "900 K": 329}, "gap_of_these_bands_eV": 3.98}, "ground_state": {"method": "r²SCAN", "program": "dft", "energy_above_hull_meV_per_atom": 0, "magnetic_order": "none"}, "notes_on_the_results": {"notes": ["The holes are so heavy that they may hop rather than move in bands, which the calculation assumes.", "The bands have a gap of 3.98 eV, against a gap of 3.98 eV without spin–orbit coupling.", "Within 0.3 eV of their top, the valence bands have maxima at the zone-boundary point k = (0, 0.5, 0.5) (one valley), at a point near k = (0.47, 0.58, 0.23) (2 valleys), at the zone-boundary point k = (0.5, 0.5, 0) (one valley, 0.04 eV lower), at a point near k = (0.46, 0.6, 0.27) (2 valleys, 0.12 eV lower) and further off at other points. Here k is in the reciprocal axes of the conventional cell. Valleys with a barrier of under 15 meV between them count as one. Where two bands cross, the interpolation can make the crossing look like a valley.", "The sums count the calculated bands' states within 1.2 eV of the band edges, with BoltzTraP2's limit on the Fermi function's argument (fd._FD_XMAX) set to 60. For the second set, our script finds the mean squared velocity at each energy in bins of 0.005 meV, on up to eight randomly shifted k-meshes.", "BoltzTraP2 interpolated the bands from 626 k-points that symmetry leaves distinct, and misses further points near the edges by about 2 meV. The crystal's lattice planes lie up to 8.2 Å apart, so each k-point near a band edge was put on a line of 16 across the zone, at right angles to those planes. As a check, the sums were repeated with lines of half as many, and with a Fourier series that is smoother from one line to the next, each time with other random shifts. That changes the given tables of Seebeck coefficients and conductivities by 5% or less, with a coefficient's size taken as at least 86 μV/K and at most 500. Any that it changes by over 5%, or doesn't give, is null, as is an axis's coefficient wherever its conductivity is. So is any mass or power factor that rests on one, or itself changes by over 10%, or whose best doping isn't settled.", "The highest power factor is sought among the dopings of 10¹⁷ to 10²¹ per cm³ that give the coefficient the carriers' own sign, and leave the Fermi level within 0.5 eV of the gap. At 300, 600 and 900 K it is still rising at one of those limits.", "The remaining notes are on the crystal's structure and ground state.", "Learned potentials relaxed some other structures of this formula and put them higher, and DFT didn't calculate them, so one may still be lower."]}, "run_times": {"this_property": ["r²SCAN+SOC single point with band energies, 3 runs (18 atoms, 40 k-points): from 15 s (bands at 20 k-points) to 34 s (bands at 85 k-points) on 16 vCPUs, summing to 82 s.", "r²SCAN+SOC single point with band energies, 2 runs (18 atoms, 40 k-points): 38 s (bands at 220 k-points) and 83 s (bands at 221 k-points) on 16 vCPUs (Intel Xeon).", "BoltzTraP2, band interpolation and Boltzmann transport, 3 runs (18 atoms, 14 bands): from 27 s (626 irreducible k-points) to 30 s (342 irreducible k-points) on 4 vCPUs (AMD EPYC), summing to 84 s.", "BoltzTraP2, band interpolation and search for valleys (18 atoms, 14 bands, 191 irreducible k-points): 4 s on 4 vCPUs (Intel Xeon).", "Together these used 60 vCPU-minutes."]}}